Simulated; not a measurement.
{"formula": "Y4BS3", "space_group": "Cmmm", "property": "orbital make-up of the electronic states", "method": {"name": "r²SCAN, with Löwdin's projections of the states", "program": "our DFT code", "known_error": "In our tests on 61 crystals, our DFT code and VASP agreed within 0.05 eV on a centre and 1 point on a share nine times in ten, but another choice of orbitals often changes a share by 10 to 60% of itself, and typically moves a centre by 0.1 eV, or by 0.3 for an early metal's d and 0.7 for a metal's p."}, "notes": ["Our DFT code projects the states on free atoms' orbitals, made orthogonal by Löwdin's method, and our own script averages over energy, so counts and shares are approximate.", "A shell's centre is the mean energy of the middle 80% of its filled states, over all its element's atoms, and its marks are the means around their 10% and 90% points. Its count includes its share of the bonds, so a formally empty shell has one too.", "Energies are from the Fermi level, and states are counted down to −17 eV. A shell may have gaps between its marks, so its centre is a mean and needn't be a level. Weight in a distant band can pull a mark far out, and the centre too.", "Densities of states are of both spins, and are converged to about 5%, except beside narrow peaks and in dips. Those at the Fermi level are averaged over about 0.1 eV, so beside a steep edge they take in its tail.", "The rest of the states lies in shells that aren't named, such as most elements' outer s, or in no orbital, as between the atoms. Most metals' empty p shells aren't projected on, so their neighbours' counts and shares take in part of that weight.", "The d shell of Y is wide enough to take in part of the neighbours' states, so its weight in the filled states and at the Fermi level can be too high."], "values": {"filled_shells": {"Y 4d": {"electrons_per_atom": 2.0, "centre_eV": null, "lower_mark_eV": null, "upper_mark_eV": -0.6}, "B 2p": {"electrons_per_atom": 2.7, "centre_eV": -1.14, "lower_mark_eV": -1.9, "upper_mark_eV": -0.5}, "S 3p": {"electrons_per_atom": 4.7, "centre_eV": -4.89, "lower_mark_eV": -6.0, "upper_mark_eV": -4.0}}, "states_at_the_fermi_level_per_eV_per_atom": 0.25, "mean_states_per_eV_per_atom_in_ranges_from_the_fermi_level": {"−1.5 to 0 eV": 0.51, "−0.3 to 0 eV": 0.27, "0 to 0.3 eV": 0.28, "0 to 1.5 eV": 0.34}, "shares_at_the_fermi_level_percent": {"Y 4d": 73, "B 2p": 13, "S 3p": 8, "the rest": 5}, "states_at_the_fermi_level_per_eV_per_atom_of_its_element": {"Y 4d": 0.37, "B 2p": 0.26, "S 3p": 0.054}}, "structure": {"cell": {"a": 7.858, "b": 11.021, "c": 3.874}, "sites": [["Y", "4g", 0.2722, 0, 0], ["Y", "4j", 0, 0.2655, 0.5], ["B", "2c", 0.5, 0, 0.5], ["S", "2d", 0, 0, 0.5], ["S", "4e", 0.25, 0.25, 0]], "relaxed_in": "r²SCAN", "starting_structure": "a calculated one from the Alexandria database"}, "ground_state": {"method": "r²SCAN", "program": "our DFT code", "energy_above_hull_meV_per_atom": 9, "magnetic_order": "none"}, "notes_on_the_results": {"notes": ["Part of Y 4d lies far down, among the s bands, which pull its lower mark down to −9.5 eV, and can pull its centre too, which comes out at −3.34 eV, so neither is given as a value.", "Within 1.5 eV of the Fermi level the density of states, per eV and atom and averaged over about 0.1 eV, is highest (0.95) at −1.00 eV. It stays above half of that from −1.53 to −0.83 eV, which reaches beyond those 1.5 eV. Within 1.5 eV of the Fermi level it is lowest (0.18) at −0.40 eV."]}, "run_times": {"this_property": ["Our DFT code, r²SCAN single point with density of states (8 atoms, 324 k-points, 2,057-point k-mesh for the density of states): 17 s on 16 vCPUs (AMD EPYC)."]}}